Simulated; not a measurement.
{"formula": "Au7P10I", "space_group": "P-31m", "property": "elastic stiffness", "method": {"name": "r²SCAN, from the stresses under strains of about 1% with the atoms relaxed, at 0 K", "program": "dft", "known_error": "In our tests of r²SCAN on semiconductors and insulators without moments, the bulk modulus was typically 6% from the measured one (167 crystals), and the shear modulus 4%, mostly too high (57)."}, "notes": ["The constants are the independent ones, in Voigt's notation, with x along a and y in the plane of a and b.", "The first three moduli are a polycrystal's, as Hill's means of Reuss's and Voigt's bounds, and they give the sound speeds and the Debye temperature. The hydrostatic bulk modulus is a single crystal's, in the limit of zero pressure. The minimum conductivity is Cahill's estimate of what vibrations alone would carry in the same solid fully disordered, at high temperature, and isn't the crystal's.", "An elastically stable crystal can still have unstable vibrations.", "The values leave out spin–orbit coupling.", "The remaining notes are on the crystal's structure and ground state.", "With spin–orbit coupling a gap in r²SCAN is usually too narrow, so it needn't be nearer the real one than the gap without."], "caution": "Some of these results are doubtful; see the notes after them.", "structure": {"cell": {"a": 6.236, "c": 11.148}, "sites": [["Au", "2c", "1/3", "2/3", 0], ["Au", "2e", 0, 0, 0.2782], ["Au", "3g", 0.5, 0, 0.5], ["P", "4h", "1/3", "2/3", 0.2079], ["P", "6k", 0.375, 0, 0.301], ["I", "1a", 0, 0, 0]], "relaxed_in": "r²SCAN", "starting_structure": "a measured one from the Crystallography Open Database"}, "values": {"bulk_modulus_GPa": 92.5, "shear_modulus_GPa": 40.8, "young_modulus_GPa": 107, "poisson_ratio": 0.31, "elastically_stable": true, "elastic_constants_GPa": {"C11": 151, "C12": 48.8, "C13": 47.6, "C33": 268, "C44": 21.7, "C15": 4.6}, "density_g_per_cm3": 8.03, "hydrostatic_bulk_modulus_GPa": 89.8, "bulk_modulus_bounds_GPa": [89.8, 95.2], "shear_modulus_bounds_GPa": [34.3, 47.2], "universal_anisotropy_index": 1.9, "bulk_over_shear_modulus": 2.27, "young_moduli_along_x_y_z_GPa": [129, 129, 245], "linear_compressibilities_along_x_y_z_per_TPa": [4.5, 4.5, 2.13], "longitudinal_sound_speed_km_per_s": 4.28, "transverse_sound_speed_km_per_s": 2.25, "mean_sound_speed_km_per_s": 2.52, "debye_temperature_K": 272, "minimum_lattice_thermal_conductivity_W_per_m_K": 0.64}, "ground_state": {"method": "r²SCAN", "program": "dft", "energy_above_hull_meV_per_atom": 0, "magnetic_order": "none"}, "notes_on_the_results": {"notes": ["The crystal is so anisotropic that its polycrystal's shear modulus, and what follows from that, is only a rough guide.", "The remaining notes are on the crystal's structure and ground state.", "In our tests on compounds of Rh, Ir, Pd, Pt or Au with oxygen or a halogen, so narrow a gap in r²SCAN was typically 45 to 65% narrower than HSE06's, which may itself be too wide."]}, "run_times": {"this_property": ["r²SCAN relaxation in a fixed cell for the elastic constants, 5 runs (18 atoms, 196 k-points): from 10 s (1 step) to 71 s (5 steps) on 16 vCPUs (AMD EPYC), summing to 3.3 min."]}}